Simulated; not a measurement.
{"formula": "Pd2SeBr2", "space_group": "I4_1/amd", "property": "effective masses", "method": {"name": "r²SCAN+rVV10 without spin–orbit coupling or phonons, as the bare bands' conductivity masses, averaged over each edge's carriers at 300 K", "program": "The DFT code and BoltzTraP2 26.3.1"}, "notes": ["A carrier's mass is the harmonic mean over directions.", "The distance to the next band is the least at one k-point, among the states within 0.1 eV of the edge.", "Spin–orbit coupling splits a degenerate valence top, and can make the holes' density-of-states mass lighter.", "Coordinates of k are in the reciprocal axes of the conventional cell."], "caution": "Some of these results are doubtful; see the notes after them.", "values": {"electron_mass_mₑ": 0.92, "electron_masses_by_direction_mₑ": {"in the ab plane": 1.9, "along c": 0.45}, "electron_density_of_states_mass_mₑ": 3.1, "effective_density_of_conduction_states_at_300_K_per_cm3": 1.3e+20, "conduction_bottom_at": "near k = (0.36, 0, 0)", "distance_to_the_next_conduction_band_eV": 0.77, "hole_mass_mₑ": 0.85, "hole_masses_by_direction_mₑ": {"in the ab plane": 1.8, "along c": 0.41}, "hole_density_of_states_mass_mₑ": 1.7, "effective_density_of_valence_states_at_300_K_per_cm3": 5.6e+19, "valence_top_at": "zone-boundary point k = (0, 0, 1)", "distance_to_the_next_valence_band_eV": 0.0}, "structure": {"origin_choice": 2, "cell": {"a": 7.182, "c": 12.776}, "sites": [["Pd", "8c", 0, 0, 0], ["Se", "4a", 0, 0.75, 0.125], ["Br", "8e", 0, 0.25, 0.1327]], "relaxed_in": "r²SCAN+rVV10", "starting_structure": "a calculated one, made by putting other elements into a structure from the Materials Project or the Crystallography Open Database and relaxing it with the learned potential PET-OMat"}, "ground_state": {"method": "r²SCAN+rVV10", "program": "dft", "energy_above_hull_meV_per_atom": 108, "magnetic_order": "none"}, "notes_on_the_results": {"notes": ["Two bands meet at the valence top, to within 5 meV.", "The gap of these bands, 0.74 eV, is well under HSE06's with spin–orbit coupling, 1.53, so their edges may be other states than the real ones, or have other shapes.", "The remaining notes are on the crystal's structure and ground state.", "In our tests on compounds of Rh, Ir, Pd, Pt or Au with oxygen or a halogen, so narrow a gap in r²SCAN+rVV10 was typically 45 to 65% narrower than HSE06's, which may itself be too wide."], "on_the_method": {"known_error": "These bands' gap is far from HSE06's, which our tests don't cover, and a light band's mass can then be off by a factor of two or more."}}, "run_times": {"this_property": ["r²SCAN+rVV10 single point with band energies, 2 runs (10 atoms, 75 k-points): 7 s (bands at 1 k-point) and 13 s (bands at 27 k-points) on 4 vCPUs.", "r²SCAN+rVV10 single point with band energies, 5 runs (10 atoms, 75 k-points): from 12 s (bands at 153 k-points) to 28 s (bands at 320 k-points) on 16 vCPUs, summing to 82 s.", "BoltzTraP2, band interpolation and Boltzmann transport (10 atoms, 6 bands, 554 irreducible k-points): 12 s on 4 vCPUs (Intel Xeon).", "Together these used 24 vCPU-minutes."]}}